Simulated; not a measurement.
{"formula": "MnSn2(BO3)2", "space_group": "C2/m", "property": "dielectric response", "method": {"name": "r²SCAN+U+rVV10 (U = 1.7 eV on Mn) finite displacements for the vibrations and the Born charges, by forces and Berry phases, and HSE06 perturbation theory for the electronic permittivity, at 0 K, in its magnetic order and averaged over that order's domains", "program": "dft", "known_error": "In our tests of this method on magnetic insulators in which HSE06 gave a value, most of them with a U, the electronic permittivity was typically 5% from the measured one (12 crystals, whose mean errors reached 10%), and the static one typically 7% (15, many measured at room temperature, whose mean errors reached 21%), but no tested crystal was made of layers or chains."}, "notes": ["The indices and the reflectance, at normal incidence, hold well below the gap and above the vibrations, and the polarisability is by Clausius and Mossotti's relation. A single permittivity is a mean over directions, and the single index and the reflectance follow from the mean electronic permittivity. The principal indices are listed lowest first, and the birefringence is their spread.", "Tensors have x along a and y in the plane of a and b, and a Born tensor is that of the atom at its site's listed position, with a row for each direction of the field. An element's sites are numbered in the structure's order.", "The listed frequencies are harmonic, at Γ and transverse, with each degenerate set given once. Stability away from Γ wasn't calculated.", "The values leave out spin–orbit coupling.", "The remaining notes are on the crystal's structure and ground state.", "In our tests on oxides of divalent Mn or Ni, the gap in r²SCAN with a U was mostly too narrow, by up to 1.8 eV.", "r²SCAN+U+rVV10 can choose the wrong magnetic order, or give one to a crystal that really has none."], "caution": "Some of these results are doubtful; see the notes after them.", "values": {"static_permittivity": 10.8, "electronic_permittivity": 4.32, "ionic_permittivity": 6.5, "refractive_index": 2.08, "principal_refractive_indices": [1.987, 2.08, 2.163], "birefringence": 0.176, "reflectance_below_the_gap": 0.123, "electronic_polarisability_Å3_per_formula_unit": 18.1, "static_permittivity_tensor": [[11.7, 0, -0.19], [0, 12.2, 0], [-0.19, 0, 8.57]], "electronic_permittivity_tensor": [[4.09, 0, 0.18], [0, 4.68, 0], [0.18, 0, 4.18]], "born_charges_e": [{"site": "Mn", "mean": 2.65, "tensor": [[2.74, 0, -0.11], [0, 3.1, 0], [-0.34, 0, 2.11]]}, {"site": "Sn", "mean": 2.88, "tensor": [[3.52, 0, 0.21], [0, 2.14, 0], [0.2, 0, 2.96]]}, {"site": "B", "mean": 1.92, "tensor": [[1.86, 0, 1.03], [0, 1.87, 0], [1.54, 0, 2.03]]}, {"site": "O1", "mean": -2.09, "tensor": [[-2.31, 0, -0.46], [0, -0.93, 0], [-0.71, 0, -3.04]]}, {"site": "O2", "mean": -2.01, "tensor": [[-2.22, -0.13, -0.36], [-0.71, -2.32, -0.19], [-0.43, 0.13, -1.5]]}], "infrared_active_frequencies_cm-1": [118, 156, 194, 194, 235, 255, 303, 322, 367, 520, 665, 698, 908, 1184, 1295], "permittivity_that_each_adds": [0.78, 0.42, 0.37, 0.71, 1.15, 0.47, 1.44, 0.36, 0.2, 0.08, 0.04, 0.13, 0.0, 0.11, 0.24], "other_optical_frequencies_cm-1": [79, 79, 151, 168, 217, 294, 294, 309, 373, 547, 646, 748, 913, 1149, 1278], "highest_polar_longitudinal_frequency_cm-1": 1403}, "structure": {"cell": {"a": 8.235, "b": 5.677, "c": 6.223, "beta": 96.29}, "sites": [["Mn", "2a", 0, 0, 0], ["Sn", "4i", 0.2966, 0, 0.6755], ["B", "4i", 0.4001, 0, 0.156], ["O", "4i", 0.2617, 0, 0.0133], ["O", "8j", -0.0186, 0.2952, 0.2271]], "relaxed_in": "r²SCAN+U+rVV10 (U = 1.7 eV on Mn)", "starting_structure": "a calculated one from the Alexandria database"}, "ground_state": {"method": "r²SCAN+U+rVV10", "program": "dft", "energy_above_hull_meV_per_atom": 156, "magnetic_order": "antiferromagnetic"}, "notes_on_the_results": {"notes": ["Those differ slightly, which adds to the error of any difference between the runs, and can by itself fail a check.", "Perturbation theory here doesn't take r²SCAN with spin, so the electronic permittivity is HSE06's, on the same structure. The field's k-mesh was a little too coarse. So HSE06's response is corrected by half of the change that PBEsol+U shows from that mesh to a converged one, since HSE06's electronic permittivity changed by about that share in our tests. Uncorrected, the mean electronic permittivity is 4.28.", "Light that passes straight through the layers has indices of 2.021 and 2.163, which differ by 0.142.", "For a field straight across the layers the static permittivity is 8.57. Of the 6.50 that the ions add to the mean permittivity, 1.44 comes from the vibration at 303 cm⁻¹ (kinetic energy 61% O, 19% Sn and 11% Mn), 1.15 from that at 235 cm⁻¹ (49% Mn and 40% O) and 0.78 from that at 118 cm⁻¹ (41% O, 39% Sn and 12% Mn). The polar vibrations' mean frequency, weighted by what each adds and taken over inverse squares, is 207 cm⁻¹.", "The lowest optical vibration's kinetic energy is 89% Sn, and the highest one's 76% B and 24% O.", "The structure's symmetry forbids piezoelectricity.", "For comparison, the crystal was relaxed again and calculated wholly in PBEsol, with a U of 3.9 eV on Mn, without dispersion forces. Its volume there is 2.1% larger. Its gap on the k-mesh is then 2.12 eV. That gives a mean electronic permittivity of 4.77 and a static one of 11.8, with the lowest vibration at 67 cm⁻¹. That relaxation, and any run in PBEsol with phonons or Berry phases, count in this record's times, but not in its values.", "The remaining notes are on the crystal's structure and ground state.", "The crystal's relaxation moved far from the starting structure."]}, "run_times": {"this_property": ["r²SCAN+U+rVV10 finite-difference Γ-point phonons with their ground state (22 atoms, 60 k-points, spin-polarised): 3.8 min on 16 vCPUs (AMD EPYC).", "r²SCAN+U+rVV10 single point with Berry-phase polarisation, 34 runs (22 atoms, 96 k-points, spin-polarised): 14 to 68 s each on 16 vCPUs, summing to 22 min.", "HSE06 single point (22 atoms, 24 k-points, spin-polarised): 35 s on 16 vCPUs (Intel Xeon).", "HSE06 DFPT permittivity and Born charges with their ground state (22 atoms, 24 k-points, spin-polarised): 22 min on 32 vCPUs (Intel Xeon).", "PBEsol+U single point (22 atoms, 40 k-points, spin-polarised): 15 s on 4 vCPUs (Intel Xeon).", "PBEsol+U single point (22 atoms, 140 k-points, spin-polarised): 16 s on 16 vCPUs (Intel Xeon).", "PBEsol+U single point with band energies, 6 runs (22 atoms, 140 k-points, spin-polarised): from 21 s (bands at 38 k-points) to 65 s (bands at 151 k-points) on 16 vCPUs, summing to 3.4 min.", "PBEsol+U DFPT permittivity and Born charges with their ground state (22 atoms, 24 k-points, spin-polarised): 3.2 min on 16 vCPUs (Intel Xeon).", "PBEsol+U DFPT permittivity and Born charges with their ground state (22 atoms, 60 k-points, further k-points of its own for the field's response, spin-polarised): 1.8 min on 16 vCPUs (Intel Xeon).", "PBEsol+U relaxation, 2 runs (22 atoms, spin-polarised): 18 s (40 k-points, 10 steps) and 22 s (140 k-points, 2 steps) on 16 vCPUs (AMD EPYC).", "PBEsol+U DFPT Γ-point phonons, permittivity and Born charges with their ground state (22 atoms, 60 k-points, further k-points of its own for the field's response, spin-polarised): 3.5 min on 16 vCPUs (Intel Xeon).", "Together these used 22 vCPU-hours."]}}